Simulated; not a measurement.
{"formula": "Sc9ZrAl2", "space_group": "P4/mmm", "property": "magnetic moments under pressure", "method": {"name": "r²SCAN, from cells of slightly less and more volume with the shape and atoms relaxed, at 0 K", "program": "dft", "known_error": "In our tests of r²SCAN on three strongly magnetic metals, the net moment's fall with pressure was within 12% of the measured one in two of them, but three times too small in YFe₂, and in 29 crystals whose d ln m/d ln V was 1 or more, another meta-GGA found no magnetic order in half, and typically differed by a factor of two in the rest."}, "notes": ["The remaining notes are on the crystal's structure and ground state.", "r²SCAN can give a metal moments that are too large, or that the real one lacks, and can choose the wrong order."], "structure": {"cell": {"a": 4.496, "c": 13.483}, "sites": [["Sc", "1a", 0, 0, 0], ["Sc", "2e", 0, 0.5, 0.5], ["Sc", "2g", 0, 0, 0.3396], ["Sc", "4i", 0, 0.5, 0.1717], ["Zr", "1c", 0.5, 0.5, 0], ["Al", "2h", 0.5, 0.5, 0.3368]], "relaxed_in": "r²SCAN", "starting_structure": "a calculated one from the Alexandria database"}, "values": {"log_moment_slope_with_log_volume": 2.85, "hydrostatic_bulk_modulus_GPa": 63.4}, "ground_state": {"method": "r²SCAN", "program": "dft", "energy_above_hull_meV_per_atom": 58, "magnetic_order": "antiferromagnetic"}, "notes_on_the_results": {"notes": ["With 2% less and more volume (steps of 0.02 in ln V), and the shape and atoms relaxed, in the same magnetic order, the pressure changes by +1.31 and −1.23 GPa, which is a bulk modulus of 63.4 GPa. Each 1% of volume changes a by 0.38% and c by 0.24%.", "The integral of the spin density's size, which is 0.37 μB per atom, changes by −5.96% when squeezed and by +5.44% when stretched, so d ln m/d ln V is 2.85."]}, "run_times": {"this_property": ["r²SCAN relaxation in a fixed cell, 5 runs (12 atoms, 324 k-points, spin-polarised): from 29 s (1 step) to 66 s (4 steps) on 16 vCPUs, summing to 3.6 min."]}}